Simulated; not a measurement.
{"formula": "LaCuGe", "space_group": "P-6m2", "property": "orbital make-up of the electronic states", "method": {"name": "r²SCAN, with Löwdin's projections of the states", "program": "our DFT code", "known_error": "In our tests on 61 crystals, our DFT code and VASP agreed within 0.05 eV on a centre and 1 point on a share nine times in ten, but another choice of orbitals often changes a share by 10 to 60% of itself, and typically moves a centre by 0.1 eV, or by 0.3 for an early metal's d and 0.7 for a metal's p."}, "notes": ["Our DFT code projects the states on free atoms' orbitals, made orthogonal by Löwdin's method, and our own script averages over energy, so counts and shares are approximate.", "A shell's centre is the mean energy of the middle 80% of its filled states, over all its element's atoms, and its marks are the means around their 10% and 90% points. Its count includes its share of the bonds, so a formally empty shell has one too.", "Energies are from the Fermi level, and states are counted down to −12 eV, or −17 for La 5d, Ge 4s and Ge 4p. A shell may have gaps between its marks, so its centre is a mean and needn't be a level. Weight in a distant band can pull a mark far out, and the centre too.", "Densities of states are of both spins, and are converged to about 5%, except beside narrow peaks and in dips. Those at the Fermi level are averaged over about 0.1 eV, so beside a steep edge they take in its tail.", "The rest of the states lies in shells that aren't named, such as most elements' outer s, or in no orbital, as between the atoms. Most metals' empty p shells aren't projected on, so their neighbours' counts and shares take in part of that weight.", "The d shell of La is wide enough to take in part of the neighbours' states, so its weight in the filled states and at the Fermi level can be too high.", "The f shell of La is empty in the free atom, so its count is mixed in from other states, and its weight in the filled states and at the Fermi level depends much on the projection."], "caution": "The crystal's structure or ground state is in some doubt; see the notes after the results.", "structure": {"cell": {"a": 4.239, "c": 4.249}, "sites": [["La", "1a", 0, 0, 0], ["Cu", "1d", "1/3", "2/3", 0.5], ["Ge", "1f", "2/3", "1/3", 0.5]], "relaxed_in": "r²SCAN", "starting_structure": "a calculated one from the Materials Project"}, "values": {"filled_shells": {"La 5d": {"electrons_per_atom": 2.1, "centre_eV": -2.32, "lower_mark_eV": -7.0, "upper_mark_eV": -0.5}, "La 4f": {"electrons_per_atom": 0.2, "centre_eV": -1.61, "lower_mark_eV": -4.5, "upper_mark_eV": -0.4}, "Cu 3d": {"electrons_per_atom": 9.7, "centre_eV": -3.3, "lower_mark_eV": -3.8, "upper_mark_eV": -2.5}, "Ge 4s": {"electrons_per_atom": 1.4, "centre_eV": -8.46, "lower_mark_eV": -9.0, "upper_mark_eV": -5.0}, "Ge 4p": {"electrons_per_atom": 3.3, "centre_eV": -2.16, "lower_mark_eV": -4.4, "upper_mark_eV": -0.6}}, "states_at_the_fermi_level_per_eV_per_atom": 0.45, "mean_states_per_eV_per_atom_in_ranges_from_the_fermi_level": {"−1.5 to 0 eV": 0.65, "−0.3 to 0 eV": 0.27, "0 to 0.3 eV": 0.86, "0 to 1.5 eV": 0.45}, "shares_at_the_fermi_level_percent": {"La 5d": 57, "Ge 4p": 16, "La 4f": 4, "Cu 3d": 4, "the rest": 19}, "states_at_the_fermi_level_per_eV_per_atom_of_its_element": {"La 5d": 0.77, "La 4f": 0.056, "Cu 3d": 0.05, "Ge 4s": 0.005, "Ge 4p": 0.22}}, "ground_state": {"method": "r²SCAN", "program": "our DFT code", "energy_above_hull_meV_per_atom": 23, "magnetic_order": "none"}, "notes_on_the_results": {"notes": ["Within 1.5 eV of the Fermi level the density of states, per eV and atom and averaged over about 0.1 eV, is highest (1.08) at −0.70 eV. It stays above half of that from −1.93 to −0.43 eV, which reaches beyond those 1.5 eV. Within 1.5 eV of the Fermi level it is lowest (0.091) at +1.30 eV.", "The remaining notes are on the crystal's structure and ground state.", "The crystal lies 23 meV per atom above another structure of this formula, one built by analogy with a form of CeCuGe, in space group P6_3/mmc."]}, "run_times": {"this_property": ["Our DFT code, r²SCAN single point with density of states (3 atoms, 900 k-points, 5,184-point k-mesh for the density of states): 27 s on 4 vCPUs (Intel Xeon)."]}}